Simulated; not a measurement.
{"formula": "Y3Pd3Al8", "space_group": "Immm", "property": "orbital make-up of the electronic states", "method": {"name": "r²SCAN, with Löwdin's projections of the states", "program": "our DFT code", "known_error": "In our tests on 61 crystals, our DFT code and VASP agreed within 0.05 eV on a centre and 1 point on a share nine times in ten, but another choice of orbitals often changes a share by 10 to 60% of itself, and typically moves a centre by 0.1 eV, or by 0.3 for an early metal's d and 0.7 for a metal's p."}, "notes": ["Our DFT code projects the states on free atoms' orbitals, made orthogonal by Löwdin's method, and our own script averages over energy, so counts and shares are approximate.", "A shell's centre is the mean energy of the middle 80% of its filled states, over all its element's atoms, and its marks are the means around their 10% and 90% points. Its count includes its share of the bonds, so a formally empty shell has one too.", "Energies are from the Fermi level, and states are counted down to −12 eV, or −17 for Y 4d and Al 3p. A shell may have gaps between its marks, so its centre is a mean and needn't be a level. Weight in a distant band can pull a mark far out, and the centre too.", "Densities of states are of both spins, and are converged to about 5%, except beside narrow peaks and in dips. Those at the Fermi level are averaged over about 0.1 eV, so beside a steep edge they take in its tail.", "The rest of the states lies in shells that aren't named, such as most elements' outer s, or in no orbital, as between the atoms. Most metals' empty p shells aren't projected on, so their neighbours' counts and shares take in part of that weight.", "The d shell of Y is wide enough to take in part of the neighbours' states, so its weight in the filled states and at the Fermi level can be too high."], "values": {"filled_shells": {"Y 4d": {"electrons_per_atom": 2.1, "centre_eV": -2.26, "lower_mark_eV": -6.0, "upper_mark_eV": -0.3}, "Pd 4d": {"electrons_per_atom": 9.3, "centre_eV": -3.81, "lower_mark_eV": -5.2, "upper_mark_eV": -2.2}, "Al 3p": {"electrons_per_atom": 2.2, "centre_eV": -3.03, "lower_mark_eV": -6.7, "upper_mark_eV": -0.7}}, "states_at_the_fermi_level_per_eV_per_atom": 0.35, "mean_states_per_eV_per_atom_in_ranges_from_the_fermi_level": {"−1.5 to 0 eV": 0.5, "−0.3 to 0 eV": 0.33, "0 to 0.3 eV": 0.35, "0 to 1.5 eV": 0.35}, "shares_at_the_fermi_level_percent": {"Y 4d": 42, "Al 3p": 36, "Pd 4d": 9, "the rest": 14}, "states_at_the_fermi_level_per_eV_per_atom_of_its_element": {"Y 4d": 0.68, "Pd 4d": 0.15, "Al 3p": 0.22}}, "structure": {"cell": {"a": 4.305, "b": 9.914, "c": 12.22}, "sites": [["Y", "2a", 0, 0, 0], ["Y", "4i", 0, 0, 0.3123], ["Pd", "2d", 0.5, 0, 0.5], ["Pd", "4h", 0, 0.2106, 0.5], ["Al", "8l", 0, 0.2839, 0.1211], ["Al", "8l", 0, 0.3663, 0.3366]], "relaxed_in": "r²SCAN", "starting_structure": "a calculated one from the Alexandria database"}, "ground_state": {"method": "r²SCAN", "program": "our DFT code", "energy_above_hull_meV_per_atom": 52, "magnetic_order": "none"}, "notes_on_the_results": {"notes": ["Within 1.5 eV of the Fermi level the density of states, per eV and atom and averaged over about 0.1 eV, is highest (0.65) at −0.85 eV. Within 1.5 eV of the Fermi level it is lowest (0.19) at +0.50 eV."]}, "run_times": {"this_property": ["Our DFT code, r²SCAN single point with density of states (14 atoms, 9×9×9 k-mesh, 17×17×17 k-mesh for the density of states): 83 s on 16 vCPUs (AMD EPYC)."]}}